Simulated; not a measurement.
{"material": "amorphous Al₀.₆P₀.₄O₁.₉ on GaN", "family": "amorphous insulators on GaN and silicon carbide", "design": {"channel": "GaN", "host": "Al", "guest": "P", "share": 0.4, "nitrogen": 0}, "what": "band alignment of amorphous Al₀.₆P₀.₄O₁.₉ on GaN(0001)", "method": "The line-up is the mean of 10 stacks in r²SCAN, and the insulator's edges are the median of 5 vibrating cells in dielectric-dependent PBE0. All were quenched with the learned potential PET-MAD. The channel's edges are HSE06's, with spin–orbit coupling. The code is our DFT code, but for the channel's lattice and spin–orbit shift and the permittivity, which are VASP's. The interfaces are abrupt, with no interlayer. A stack has a gap if r²SCAN gives it over 0.3 eV at its one k-point. The others are averaged in, and the barriers are unsound if they are the majority. The optical permittivity is from r²SCAN in VASP.", "check_against_measurements": {"summary": "Barriers for holes were compared with 18 photoemission values from three groups, mostly of simple oxides on GaN. A change of insulator within one group's values was 0.63 eV off, against 1.03 eV for predicting no change, but among the metal oxides alone it was hardly better than predicting no change. Barriers for electrons failed the same check (1.6 eV off, no better than no change), and oxynitrides, the interface's own dipole and the other properties are unchecked.", "properties": {"barrier for holes": {"bar": "missed, with an error in a change of 0.63 eV, where 0.5 was allowed and predicting no change gives 1.03", "least_change_taken_as_resolved": "0.65 eV"}}, "failed": {"barrier for electrons": "an error in a change of 1.63 eV, against a bar of 0.50 and 1.60 for predicting no change"}}, "known_limit": "Against 12 measured cases on GaN and SiC, ten of this method's conduction edges were within about 0.8 eV, as often high as low. MgO's was about 3 eV too low, and that of an oxide of Al and Ti 1.5 eV too high. So a change in the barrier for electrons between insulators was no better than predicting none.", "caveats": ["By our own rule, a cell is partly crystallised if its cations' strongest Bragg peak is over half a perfect crystal's. Glassy ones have 0.15 to 0.4 of it, and some lie between.", "The hybrid's gaps of these glasses can miss those of real films by about 2 eV either way. Silica's is 9.9 eV against a measured 8.9 (Afanas'ev and Stesmans, 2000), and MgO's barriers on GaN are 2.3 eV for holes and 0.1 for electrons, against a measured 1.2 and 2.8 (Supardan and colleagues, 2019)."], "against_photoemission": "This very pair wasn't compared. In the check's Al₂O₃ on GaN, the insulator's conduction edge over the channel's valence edge is 0.13 eV above the median of 3 series of measurements (whose values span 0.8 eV), and the barrier for holes is within 0.1 eV of the median of 2 series of measurements (whose values span 0.8 eV). In the check's Al₀.₆₄Ti₀.₃₆O₁.₆₈ on GaN, the insulator's conduction edge over the channel's valence edge is 1.55 eV above one group's measured value, and the barrier for holes is 0.66 eV above one group's measured value. This design may miss by another amount.", "percent_of_stacks_with_a_gap": 100.0, "channel_gap_ev": 3.154, "values": {"electron_barrier_ev": 3.826, "hole_barrier_ev": 1.639, "insulator_gap_ev": 8.619, "density_g_cm3": 2.284, "optical_permittivity": 2.168}, "standard_errors_of_sampling": {"electron_barrier_ev": 0.182, "hole_barrier_ev": 0.214, "insulator_gap_ev": 0.156, "density_g_cm3": 0.04, "optical_permittivity": 0.025}, "partly_crystallised_but_counted_with_the_rest": {"stacks": "0 of 10", "cells_of_the_glass": "0 of 5"}, "definitions": "The barrier for holes is the channel's valence edge less the insulator's, and that for electrons is the insulator's conduction edge less the channel's. By our own rule, the glass's valence edge passes over one filled level for every 20 anions, which in oxides usually puts it 0.2 to 0.7 eV under the highest, and with nitrogen can put it further. Its conduction edge passes over up to as many empty levels that are spread over fewer than ten atoms.", "run_times": ["r²SCAN and HSE06 on the channel's crystal in our DFT code (4 atoms): 11 s on 16 vCPUs (Intel Xeon).", "melt, quench and vibrations of the glass with PET-MAD, 6 runs (116 atoms): 2,844 to 3,034 s each on 4 vCPUs (AMD EPYC).", "r²SCAN relaxation of the glass in our DFT code, with no result: 338 s on 16 vCPUs (AMD EPYC).", "r²SCAN relaxation of the glass in our DFT code, 5 runs (116 atoms): 113 to 223 s each on 16 vCPUs (AMD EPYC).", "levels of the glass in our DFT code, once with HSE06 and twice with dielectric-dependent PBE0, 5 runs (116 atoms): 289 to 526 s each on 16 vCPUs (AMD EPYC, Intel Xeon).", "melt and quench of the insulator on the channel with PET-MAD, 10 runs (299 atoms): 737 to 2,264 s each on 16 vCPUs (AMD EPYC, Intel Xeon).", "r²SCAN relaxation of the stack in our DFT code, 10 runs (389 atoms): 384 to 886 s each on 16 vCPUs (AMD EPYC, Intel Xeon)."]}